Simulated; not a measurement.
{"formula": "La4Ag2N", "space_group": "I4/mmm", "property": "orbital make-up of the electronic states", "method": {"name": "r²SCAN, with Löwdin's projections of the states", "program": "our DFT code", "known_error": "In our tests on 61 crystals, our DFT code and VASP agreed within 0.05 eV on a centre and 1 point on a share nine times in ten, but another choice of orbitals often changes a share by 10 to 60% of itself, and typically moves a centre by 0.1 eV, or by 0.3 for an early metal's d and 0.7 for a metal's p."}, "notes": ["Our DFT code projects the states on free atoms' orbitals, made orthogonal by Löwdin's method, and our own script averages over energy, so counts and shares are approximate.", "A shell's centre is the mean energy of the middle 80% of its filled states, over all its element's atoms, and its marks are the means around their 10% and 90% points. Its count includes its share of the bonds, so a formally empty shell has one too.", "What a shell has below the lowest energy that is counted, as in the 2s bands of N, O and F, is left out, so its count can be short.", "Energies are from the Fermi level, and states are counted down to −12 eV. A shell may have gaps between its marks, so its centre is a mean and needn't be a level. Weight in a distant band can pull a mark far out, and the centre too.", "Densities of states are of both spins, and are converged to about 5%, except beside narrow peaks and in dips. Those at the Fermi level are averaged over about 0.1 eV, so beside a steep edge they take in its tail.", "The rest of the states lies in shells that aren't named, such as most elements' outer s, or in no orbital, as between the atoms. Most metals' empty p shells aren't projected on, so their neighbours' counts and shares take in part of that weight.", "The d shell of La is wide enough to take in part of the neighbours' states, so its weight in the filled states and at the Fermi level can be too high.", "The f shell of La is empty in the free atom, so its count is mixed in from other states, and its weight in the filled states and at the Fermi level depends much on the projection."], "caution": "The crystal's structure or ground state is in some doubt; see the notes after the results.", "values": {"filled_shells": {"La 5d": {"electrons_per_atom": 2.0, "centre_eV": -1.47, "lower_mark_eV": -4.2, "upper_mark_eV": -0.2}, "La 4f": {"electrons_per_atom": 0.2, "centre_eV": -1.87, "lower_mark_eV": -4.4, "upper_mark_eV": -0.2}, "Ag 4d": {"electrons_per_atom": 9.7, "centre_eV": -5.03, "lower_mark_eV": -5.3, "upper_mark_eV": -4.9}, "N 2p": {"electrons_per_atom": 3.9, "centre_eV": -3.0, "lower_mark_eV": -3.8, "upper_mark_eV": -2.0}}, "states_at_the_fermi_level_per_eV_per_atom": 0.94, "mean_states_per_eV_per_atom_in_ranges_from_the_fermi_level": {"−1.5 to 0 eV": 0.67, "−0.3 to 0 eV": 1.07, "0 to 0.3 eV": 0.78, "0 to 1.5 eV": 0.93}, "shares_at_the_fermi_level_percent": {"La 5d": 77, "La 4f": 6, "Ag 4d": 2, "N 2p": 1, "the rest": 14}, "states_at_the_fermi_level_per_eV_per_atom_of_its_element": {"La 5d": 1.26, "La 4f": 0.094, "Ag 4d": 0.068, "N 2p": 0.071}}, "structure": {"cell": {"a": 5.133, "c": 14.971}, "sites": [["La", "4c", 0, 0.5, 0], ["La", "4e", 0, 0, 0.1728], ["Ag", "4e", 0, 0, 0.372], ["N", "2a", 0, 0, 0]], "relaxed_in": "r²SCAN", "starting_structure": "a calculated one from the Alexandria database"}, "ground_state": {"method": "r²SCAN", "program": "our DFT code", "energy_above_hull_meV_per_atom": 60, "magnetic_order": "ferromagnetic", "kind_of_order_is_decided_in_this_method": false}, "notes_on_the_results": {"notes": ["Within 1.5 eV of the Fermi level the density of states, per eV and atom and averaged over about 0.1 eV, is highest (2.35) at the upper end of that range. Within 1.5 eV of the Fermi level it is lowest (0.054) at the lower end of that range.", "The remaining notes are on the crystal's structure and ground state.", "Another structure of this formula, one from Alexandria in space group C2/m, lies 46 meV per atom below the crystal.", "DFT often gives a metal weak moments that the real one lacks, so this one's may not be real."]}, "run_times": {"this_property": ["Our DFT code, r²SCAN single point with density of states, 2 runs (7 atoms, 14×14×14 k-mesh for the density of states, spin-polarised): 39 s (8×8×8 k-mesh) and 41 s (11×11×11 k-mesh) on 16 vCPUs (AMD EPYC)."]}}